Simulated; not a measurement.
{"formula": "Co5(TeO3)4Cl2", "space_group": "C2/c", "property": "electric field gradients and quadrupole couplings", "method": {"name": "r²SCAN+U+rVV10 (U = 2.3 eV on Co)", "program": "dft", "known_error": "In our tests on 74 crystals, none a known magnet or with a U, 83 quadrupole couplings lay typically 10% from the measured ones, but small ones can be far off, and in four salts with nearly degenerate d orbitals Fe's Mössbauer splittings were mostly 1.6 to 3 times too large."}, "notes": ["The gradients are for atoms at rest. Vzz is the tensor's principal value of largest size. A coupling is the size of eQVzz/h, for the isotope's tabulated quadrupole moment Q (Stone, IAEA, INDC(NDS)-0833, 2021). A site's number counts its element's sites in the structure's order.", "Spin–orbit coupling is left out, which can move the gradients at and beside Te. In our tests it moved some heavy elements' by next to nothing, and Bi's in Bi₂Se₃ by over half.", "The gradients are those of the magnetic state, whose order, uneven filling of the orbitals or slight distortion can give a site a gradient or an asymmetry that the structure's symmetry forbids. Where it makes a site's atoms differ, the largest is given. An NQR line leaves out the hyperfine field of that order, which would split it.", "The remaining notes are on the crystal's structure and ground state.", "In our tests on oxides, the gap in r²SCAN with a U missed measured ones by 0.5 eV on average, and was about as often too wide as too narrow.", "r²SCAN+U+rVV10 can choose the wrong magnetic order, or give one to a crystal that really has none."], "caution": "Some of these results are doubtful; see the notes after them.", "structure": {"cell": {"a": 19.379, "b": 5.252, "c": 16.305, "beta": 124.72}, "sites": [["Co", "4e", 0, 0.2317, 0.25], ["Co", "8f", 0.0076, 0.2216, 0.6168], ["Co", "8f", 0.0925, 0.2173, 0.4748], ["Te", "8f", 0.1307, 0.3143, 0.1424], ["Te", "8f", 0.1504, 0.294, 0.8777], ["Cl", "8f", 0.2422, 0.3217, 0.5979], ["O", "8f", 0.0432, 0.1621, 0.1453], ["O", "8f", 0.0658, 0.49, 0.3677], ["O", "8f", 0.0726, 0.3909, 0.5694], ["O", "8f", 0.0795, 0.0162, 0.8563], ["O", "8f", 0.1006, 0.1422, 0.0241], ["O", "8f", 0.1176, 0.3418, 0.7482]], "relaxed_in": "r²SCAN+U+rVV10 (U = 2.3 eV on Co)", "starting_structure": "a calculated one from the Materials Project"}, "values": {"sites": {"Co1": {"Vzz_1e21_V_per_m2": -7.98, "asymmetry": 0.53, "isotope": "59Co", "quadrupole_coupling_size_MHz": 81.1, "highest_NQR_line_MHz": 16.9}, "Co2": {"Vzz_1e21_V_per_m2": -8.66, "asymmetry": 0.67, "isotope": "59Co", "quadrupole_coupling_size_MHz": 88.0, "highest_NQR_line_MHz": 18.0}, "Co3": {"Vzz_1e21_V_per_m2": -8.79, "asymmetry": 0.89, "isotope": "59Co", "quadrupole_coupling_size_MHz": 89.3, "highest_NQR_line_MHz": 17.5}, "Te1": {"Vzz_1e21_V_per_m2": -47.7, "asymmetry": 0.22}, "Te2": {"Vzz_1e21_V_per_m2": -49.0, "asymmetry": 0.21}, "Cl": {"Vzz_1e21_V_per_m2": -5.48, "asymmetry": 0.77, "Vzz_axis": "at 88° to its shortest bond (to Co)", "isotope": "35Cl", "quadrupole_coupling_size_MHz": 10.8, "highest_NQR_line_MHz": 5.93}, "O1": {"Vzz_1e21_V_per_m2": 10.4, "asymmetry": 0.14, "isotope": "17O", "quadrupole_coupling_size_MHz": 6.44, "highest_NQR_line_MHz": 1.93}, "O2": {"Vzz_1e21_V_per_m2": 8.08, "asymmetry": 0.16, "isotope": "17O", "quadrupole_coupling_size_MHz": 5.0, "highest_NQR_line_MHz": 1.49}, "O3": {"Vzz_1e21_V_per_m2": 11.6, "asymmetry": 0.79, "isotope": "17O", "quadrupole_coupling_size_MHz": 7.17, "highest_NQR_line_MHz": 1.96}, "O4": {"Vzz_1e21_V_per_m2": 10.5, "asymmetry": 0.18, "isotope": "17O", "quadrupole_coupling_size_MHz": 6.47, "highest_NQR_line_MHz": 1.93}, "O5": {"Vzz_1e21_V_per_m2": 10.1, "asymmetry": 0.2, "isotope": "17O", "quadrupole_coupling_size_MHz": 6.25, "highest_NQR_line_MHz": 1.86}, "O6": {"Vzz_1e21_V_per_m2": 11.0, "asymmetry": 0.34, "isotope": "17O", "quadrupole_coupling_size_MHz": 6.83, "highest_NQR_line_MHz": 2.0}}}, "ground_state": {"method": "r²SCAN+U+rVV10", "program": "dft", "energy_above_hull_meV_per_atom": 4, "magnetic_order": "antiferromagnetic"}, "notes_on_the_results": {"notes": ["By Löwdin's projections, Cl's p orbital along the axis of Vzz holds 1.93 electrons, and the two across it 1.86 each on average. These counts move charge from anions to cations, so they compare only between sites with like neighbours, and to about 0.03 electron. In our tests an imbalance of under 0.2 electron followed the gradient poorly.", "Where the asymmetry is near 1, Vzz's sign and axis say little.", "The remaining notes are on the crystal's structure and ground state.", "The electrons with a U may settle in several states, and this is the lowest that a search found in this cell."]}, "run_times": {"this_property": ["r²SCAN+U+rVV10 single point with electric field gradients (46 atoms, 81 k-points, spin-polarised): 7.7 min on 16 vCPUs (AMD EPYC).", "r²SCAN+U+rVV10 single point (46 atoms, 81 k-points, spin-polarised): 7.7 min on 16 vCPUs (AMD EPYC).", "Together these used 4.1 vCPU-hours."]}}